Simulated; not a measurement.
{"formula": "RbLi2Mg2F7", "space_group": "I4/mmm", "property": "band gap", "method": {"name": "HSE06, without phonons or spin–orbit coupling, but for the values that name the coupling", "program": "dft"}, "notes": ["Coordinates of k are in the reciprocal axes of the conventional cell."], "values": {"band_gap_eV": 9.72, "gap_type": "indirect", "valence_top_at": "zone-boundary point k = (0.5, 0.5, 0)", "conduction_bottom_at": "Γ", "least_direct_gap_eV": 10.04, "least_direct_gap_at": "Γ", "band_gap_with_spin_orbit_eV": 9.72}, "structure": {"cell": {"a": 4, "c": 16.723}, "sites": [["Rb", "2a", 0, 0, 0], ["Li", "4d", 0, 0.5, 0.25], ["Mg", "4e", 0, 0, 0.3805], ["F", "2b", 0, 0, 0.5], ["F", "4e", 0, 0, 0.263], ["F", "8g", 0, 0.5, 0.1248]], "relaxed_in": "r²SCAN", "starting_structure": "a calculated one from the Alexandria database"}, "ground_state": {"method": "r²SCAN", "program": "dft", "energy_above_hull_meV_per_atom": 16, "band_gap_eV": 8.38, "magnetic_order": "none"}, "notes_on_the_results": {"notes": ["Spin–orbit coupling doesn't change the gap in r²SCAN on this structure, and so is taken not to change HSE06's."], "on_the_method": {"known_error": "In our tests on 19 halides to which it gave over 6 eV, HSE06 was 2 eV narrower than the measured gap on average."}}, "run_times": {"this_property": ["HSE06 single point with band energies (12 atoms, 75 k-points, bands at 3 k-points): 8 s on 16 vCPUs (AMD EPYC).", "r²SCAN+SOC single point with band energies (12 atoms, 64 k-points, with a search for the band edges over many further k-points): 11 s on 16 vCPUs (Intel Xeon).", "Together these used 5.1 vCPU-minutes.", "Of these, the runs added for a study of the band edges with spin–orbit coupling (methods run: r²SCAN+SOC) used 2.9 vCPU-minutes.", "A calculation may also rest on runs that weren't added for it."]}}